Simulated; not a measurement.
{"formula": "C20H14F4O4", "space_group": "P-1", "property": "band gap under pressure", "method": {"name": "r²SCAN+rVV10, from cells of slightly less and more volume with the shape and atoms relaxed, at 0 K", "program": "dft", "known_error": "In our tests of r²SCAN on nine mostly stiff crystals without moments, the gap's dE/d ln V was on average 1.0 eV from the measured one and its dE/dP 7 meV per GPa, though a soft crystal's error per GPa can be many times that."}, "notes": ["The remaining notes are on the crystal's structure and ground state.", "In a crystal of molecules, the gap in r²SCAN+rVV10 was typically 35 to 45% narrower than by G₀W₀ in our tests."], "caution": "Some of these results are doubtful; see the notes after them.", "values": {"gap_slope_with_pressure_meV_per_GPa": null, "gap_slope_with_log_volume_eV": null, "least_direct_gap_slope_with_log_volume_eV": null, "hydrostatic_bulk_modulus_GPa": null}, "structure": {"cell": {"a": 3.893, "b": 10.479, "c": 10.239, "alpha": 79.1, "beta": 84.4, "gamma": 93.12}, "sites": [["C", "2i", 0.0023, 0.3324, 0.0957], ["C", "2i", 0.0161, 0.8824, 0.2803], ["C", "2i", 0.0475, 0.7552, 0.261], ["C", "2i", 0.0768, 0.4395, 0.9989], ["C", "2i", 0.1028, 0.3457, 0.6402], ["C", "2i", 0.1624, 0.0944, 0.6028], ["C", "2i", 0.1627, 0.2111, 0.0831], ["C", "2i", 0.1902, 0.9903, 0.1736], ["C", "2i", 0.3043, 0.2005, 0.5074], ["C", "2i", 0.2812, 0.3282, 0.5221], ["H", "2i", 0.1885, 0.7356, 0.1714], ["H", "2i", 0.1939, -0.0035, 0.587], ["H", "2i", 0.1809, 0.6689, 0.817], ["H", "2i", 0.1736, 0.9675, 0.0747], ["H", "2i", 0.2607, 0.4336, 0.9136], ["H", "2i", 0.3974, 0.4086, 0.4458], ["H", "2i", 0.465, 1.0044, 0.1851], ["O", "2i", 0.0348, 0.1108, 0.1814], ["O", "2i", 0.3839, 0.1995, 0.9945], ["F", "2i", 0.0768, 0.4691, 0.6603], ["F", "2i", 0.476, 0.1794, 0.3931]], "relaxed_in": "r²SCAN+rVV10", "starting_structure": "a measured one from the Crystallography Open Database"}, "ground_state": {"method": "r²SCAN+rVV10", "program": "dft", "energy_above_hull_meV_per_atom": 294, "band_gap_eV": 2.56, "magnetic_order": "none"}, "notes_on_the_results": {"notes": ["Under pressure the cell's shape doesn't follow smoothly, so the numbers that follow may be far off, and don't count as results. With 2% less and more volume (steps of 0.02 in ln V), and the shape and atoms relaxed, the pressure changes by +0.24 and −0.19 GPa, which is a bulk modulus of 10.7 GPa. Each 1% of volume changes a by 0.23%, b by 0.20% and c by 0.67%, and the angles too. The r²SCAN+rVV10 gap changes by −3 meV when squeezed and by +2 meV when stretched, so dE/d ln V is 0.14 eV and dE/dP is −12.7 meV per GPa. The gap stays direct, so the least direct gap has nearly the same slope.", "Its elastic constants didn't settle whether the structure is mechanically stable, and these results are for it with its symmetry kept.", "The remaining notes are on the crystal's structure and ground state.", "Its volume ends 8% smaller than in the measured structure from which it began. The calculation leaves out thermal and zero-point expansion."]}, "run_times": {"this_property": ["r²SCAN+rVV10 relaxation in a fixed cell, 11 runs (42 atoms, 108 k-points): from 16 s (1 step) to 2.2 min (10 steps) on 16 vCPUs, summing to 12 min.", "r²SCAN+rVV10 single point with band energies, 3 runs (42 atoms, 24 k-points, bands at 44 k-points): 7 to 9 s each on 16 vCPUs (AMD EPYC), summing to 23 s.", "Together these used 3.3 vCPU-hours."]}}